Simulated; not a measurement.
{"formula": "SmOBr", "space_group": "P4/nmm", "property": "Seebeck coefficient against doping and temperature", "of": {"carriers": "electrons"}, "method": {"name": "Boltzmann equation at a constant relaxation time, on r²SCAN's bands with spin–orbit coupling and without rVV10", "program": "VASP 6.6.1 and BoltzTraP2 26.3.1", "known_error": "In our only tests with gaps over 1 eV in r²SCAN, on three oxides and TiCoSb, whose gaps reach 2.2 eV, it fell short of all 14 measured coefficients, typically by a third."}, "notes": ["The bands are VASP's, with its own PAW files, since our DFT code can't give spin–orbit coupling with the PAW files that we made to hold 4f in the core. So their gap without the coupling can differ from the ground state's.", "BoltzTraP2 interpolated the bands from 132 k-points that symmetry leaves distinct, and misses further points near the edges by about 1 meV.", "Each mass is that of one parabolic band with as many electrons and the same conductivity or Seebeck coefficient.", "The values without an axis are for grains of all orientations side by side.", "While one sign of carrier conducts, the coefficient depends on how the relaxation time changes with energy, and not on its length. The second set of values has scattering in proportion to the density of states, which in doped crystals missed measurements by more, nearly always falling short, and sometimes had the wrong sign.", "Doping only moves the Fermi level in the static crystal's bands, which is crude at 10²¹ per cm³. Phonon drag and polarons are left out, and whether the crystal can be so doped or so heated isn't calculated.", "The remaining notes are on the crystal's structure and ground state.", "Sm is calculated as trivalent, with its 4f electrons held in the core, so their moment and levels are left out. Its PAW file is pslibrary's, regenerated with an added f projector that was set by agreement with VASP.", "Sm's empty 4f level may really lie below the conduction band, and narrow the gap.", "The gap in r²SCAN+rVV10 is usually too narrow, unless a real 4f level lies inside it."], "caution": "Some of these results are doubtful; see the notes after them.", "structure": {"origin_choice": 2, "cell": {"a": 3.94, "c": 7.909}, "sites": [["Sm", "2c", 0.25, 0.25, 0.1479], ["O", "2a", 0.75, 0.25, 0], ["Br", "2c", 0.25, 0.25, 0.6531]], "relaxed_in": "r²SCAN+rVV10", "starting_structure": "a measured one from the Crystallography Open Database"}, "values": {"net_doping_per_cm3": [1e+18, 1e+19, 1e+20, 1e+21], "seebeck_coefficient_microvolt_per_K": {"300 K": [-477, -286, -154, -91], "600 K": [-670, -474, -295, -157], "900 K": [-765, -567, -374, -200]}, "seebeck_coefficient_with_scattering_by_density_of_states_microvolt_per_K": {"300 K": [-402, -210, -44, -30], "600 K": [-518, -321, -138, -40], "900 K": [-607, -409, -218, -78]}, "seebeck_coefficient_by_axis_microvolt_per_K": {"a": {"300 K": [-473, -281, -145, -84], "600 K": [-655, -459, -282, -149], "900 K": [-753, -555, -363, -193]}, "c": {"300 K": [-490, -300, -176, -103], "600 K": [-700, -504, -323, -170], "900 K": [-786, -588, -393, -212]}}, "conductivity_over_relaxation_time_1e18_per_ohm_m_s": {"300 K": [0.036, 0.36, 3.3, 25], "600 K": [0.029, 0.29, 2.7, 24], "900 K": [0.024, 0.24, 2.4, 22]}, "conductivity_over_relaxation_time_by_axis_1e18_per_ohm_m_s": {"a": {"300 K": [0.04, 0.4, 3.5, 24], "600 K": [0.03, 0.29, 2.8, 22], "900 K": [0.023, 0.23, 2.3, 20]}, "c": {"300 K": [0.028, 0.28, 2.8, 28], "600 K": [0.027, 0.27, 2.7, 27], "900 K": [0.026, 0.26, 2.6, 25]}}, "fermi_level_above_the_conduction_band_bottom_eV": {"300 K": [-0.07, -0.01, 0.08, 0.2], "600 K": [-0.23, -0.11, 0.02, 0.17], "900 K": [-0.43, -0.25, -0.07, 0.13]}, "conductivity_mass_in_electron_masses": {"300 K": [0.78, 0.78, 0.86, 1.1], "600 K": [0.98, 0.98, 1.0, 1.2], "900 K": [1.2, 1.2, 1.2, 1.3]}, "seebeck_mass_in_electron_masses": {"300 K": [0.88, 0.91, 1.4, 3.2], "600 K": [2.0, 2.0, 2.3, 3.3], "900 K": [2.7, 2.7, 2.8, 3.2]}, "highest_power_factor_over_relaxation_time_1e10_W_per_m_K2_s": {"300 K": 21, "600 K": 58, "900 K": 87}, "doping_at_that_power_factor_per_cm3": {"300 K": 8e+20, "600 K": 1e+21, "900 K": 1e+21}, "seebeck_coefficient_at_that_power_factor_microvolt_per_K": {"300 K": -100, "600 K": -157, "900 K": -200}, "gap_of_these_bands_eV": 4.78}, "ground_state": {"method": "r²SCAN+rVV10", "program": "our DFT code", "energy_above_hull_meV_per_atom": 0, "magnetic_order_without_4f_moments": "none"}, "notes_on_the_results": {"notes": ["The bands have a gap of 4.78 eV, against a gap of 4.92 eV without spin–orbit coupling. The 4f electrons of Sm are held in the core. That leaves out their moments, which would scatter the carriers, and their levels, which may lie in the gap and trap them.", "Within 0.3 eV of their bottom, the conduction bands have minima at Γ (one valley), at a point near k = (0.35, 0.34, 0) (4 valleys, 0.13 eV higher), at a point near k = (0.35, 0.34, 0) (4 valleys, 0.29 eV higher) and at Γ (one valley, 0.29 eV higher). Here k is in the reciprocal axes of the conventional cell. Valleys with a barrier of under 15 meV between them count as one.", "The highest power factor is sought among the dopings of 10¹⁷ to 10²¹ per cm³ that give the coefficient the carriers' own sign, and leave the Fermi level within 0.5 eV of the gap. At 600 and 900 K it is still rising at one of those limits."]}, "run_times": {"this_property": ["VASP, r²SCAN single point, 2 runs (6 atoms): 26 s (75 k-points, light settings) and 66 s (192 k-points) on 4 vCPUs (AMD EPYC).", "VASP, r²SCAN single point with band energies (6 atoms, 64 k-points, bands at 79 k-points): 68 s on 4 vCPUs (AMD EPYC).", "VASP, r²SCAN+SOC single point with band energies, 3 runs (6 atoms, 64 k-points): from 5.7 min (bands at 7 k-points) to 22 min (bands at 117 k-points) on 4 vCPUs (AMD EPYC), summing to 37 min.", "BoltzTraP2, band interpolation and Boltzmann transport (6 atoms, 10 bands, 132 irreducible k-points): 5 s on 4 vCPUs (Intel Xeon).", "BoltzTraP2, band interpolation and search for valleys (6 atoms, 10 bands, 132 irreducible k-points): 2 s on 4 vCPUs (Intel Xeon).", "Together these used 2.6 vCPU-hours."]}}